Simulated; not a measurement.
{"formula": "Ni5Ga2Te4", "space_group": "P-3m1", "property": "Bader charges", "method": {"name": "r²SCAN+rVV10, with Bader's analysis of the density", "program": "our DFT code", "known_error": "In our tests on over 100 crystals, our DFT code's and VASP's mean charges of an element differed by 0.01 e in the median, and by about 0.3 e at most, in perchlorates, where our DFT code's match a calculation with all the electrons."}, "notes": ["Sites are numbered by element in the order of the structure's list, and are given only where an element's atoms differ by 0.05 e or more.", "A Bader charge is not an oxidation state: in a salt it's usually smaller, and in an alloy it also counts how the atoms share the space.", "Our own script averages the atoms' charges, and gives any maximum of the density on a bond between two like atoms of a non-metal or metalloid to those atoms.", "Electrons between the atoms, as in an electride, count as an atom's unless the density has a maximum there.", "The values leave out spin–orbit coupling."], "values": {"mean_charges_e": {"Ni": -0.14, "Ga": 0.44, "Te": -0.05}, "charges_of_unlike_sites_e": {"Ni1": 0.07, "Ni2": -0.17, "Ni3": -0.2}, "mean_basin_volumes_Å3": {"Ni": 12.7, "Ga": 14.5, "Te": 25.4}}, "structure": {"cell": {"a": 3.814, "c": 15.4}, "sites": [["Ni", "1a", 0, 0, 0], ["Ni", "2c", 0, 0, 0.1703], ["Ni", "2c", 0, 0, 0.3284], ["Ga", "2d", "1/3", "2/3", 0.254], ["Te", "2d", "1/3", "2/3", 0.593], ["Te", "2d", "1/3", "2/3", 0.9081]], "relaxed_in": "r²SCAN+rVV10", "starting_structure": "a calculated one from the Materials Project"}, "ground_state": {"method": "r²SCAN+rVV10", "program": "our DFT code", "energy_above_hull_meV_per_atom": 74, "magnetic_order": "none"}, "run_times": {"this_property": ["Our DFT code, r²SCAN+rVV10 single point with Bader charges (11 atoms, 676 k-points): 11 s on 16 vCPUs (AMD EPYC)."]}}